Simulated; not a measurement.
{"formula": "La2Pt3InAl4", "space_group": "P-4m2", "property": "electric field gradients and quadrupole couplings", "method": {"name": "r²SCAN", "program": "dft", "known_error": "These runs use's own PAW data, which differ from the ground state's."}, "notes": ["The gradients are for atoms at rest. Vzz is the tensor's principal value of largest size. A coupling is the size of eQVzz/h, for the isotope's tabulated quadrupole moment Q (Stone, IAEA, INDC(NDS)-0833, 2021). A site's number counts its element's sites in the structure's order.", "Spin–orbit coupling is left out, which can move the gradients at and beside Pt and In. In our tests it moved some heavy elements' by next to nothing, and Bi's in Bi₂Se₃ by over half.", "At La, In, Al1, Al2 and Al3, a coarser mesh of k-points may change the gradient by up to a quarter, or by 0.04 × 10²¹ V/m² where it is small."], "values": {"sites": {"La": {"Vzz_1e21_V_per_m2": 7.6, "asymmetry": 0.35, "isotope": "139La", "quadrupole_coupling_size_MHz": 37.9, "highest_NQR_line_MHz": 8.01}, "Pt1": {"Vzz_1e21_V_per_m2": -11.6, "asymmetry": 0.0, "Vzz_axis": "along c"}, "Pt2": {"Vzz_1e21_V_per_m2": -3.29, "asymmetry": 0.32, "Vzz_axis": "at right angles to c"}, "In": {"Vzz_1e21_V_per_m2": -12.3, "asymmetry": 0.0, "isotope": "115In", "quadrupole_coupling_size_MHz": 230, "highest_NQR_line_MHz": 38.3}, "Al1": {"Vzz_1e21_V_per_m2": -0.11, "asymmetry": 0.0, "isotope": "27Al", "quadrupole_coupling_size_MHz": 0.402, "highest_NQR_line_MHz": 0.121}, "Al2": {"Vzz_1e21_V_per_m2": 0.14, "asymmetry": 0.0, "isotope": "27Al", "quadrupole_coupling_size_MHz": 0.506, "highest_NQR_line_MHz": 0.152}, "Al3": {"Vzz_1e21_V_per_m2": -0.87, "asymmetry": 0.7, "isotope": "27Al", "quadrupole_coupling_size_MHz": 3.1, "highest_NQR_line_MHz": 0.862}}}, "structure": {"cell": {"a": 4.362, "c": 10.708}, "sites": [["La", "2g", 0, 0.5, 0.2577], ["Pt", "1a", 0, 0, 0], ["Pt", "2g", 0, 0.5, 0.6235], ["In", "1b", 0.5, 0.5, 0], ["Al", "1c", 0.5, 0.5, 0.5], ["Al", "1d", 0, 0, 0.5], ["Al", "2g", 0, 0.5, 0.8547]], "relaxed_in": "r²SCAN", "starting_structure": "a calculated one from the Alexandria database"}, "ground_state": {"method": "r²SCAN", "program": "dft", "energy_above_hull_meV_per_atom": 49, "magnetic_order": "none"}, "notes_on_the_results": {"notes": ["By Löwdin's projections in the DFT code, Pt1's d orbitals hold 9.05 electrons, and dxy + dx²−y² − (dxz + dyz)/2 − dz² is +0.02, with z along the axis of Vzz; Pt2's d orbitals hold 9.03 electrons, and dxy + dx²−y² − (dxz + dyz)/2 − dz² is 0.00, with z along the axis of Vzz. These counts move charge from anions to cations, so they compare only between sites with like neighbours, and to about 0.03 electron. A positive imbalance makes Vzz more positive, but uneven p orbitals, which aren't counted, often outweigh it.", "The gradient at Pt1 and Pt2 is what is left of large parts that cancel.", "We haven't compared a gradient at Pt1 and Pt2 with measurement, so the known error doesn't cover it."]}, "run_times": {"this_property": ["r²SCAN single point with electric field gradients (10 atoms, 1,960 k-points): 3.2 min on 4 vCPUs (Intel Xeon).", "r²SCAN single point with electric field gradients on a coarser k-mesh as a check (10 atoms, 968 k-points): 99 s on 4 vCPUs (Intel Xeon).", "r²SCAN single point (10 atoms, 432 k-points): 33 s on 4 vCPUs (AMD EPYC).", "Together these used 22 vCPU-minutes."]}}